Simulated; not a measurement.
{"material": "Fm-3m Rh₂P(100) on P4/mbm Mo₃B₂(100)", "family": "joints between two conductors", "design": {"substrate": "Mo3B2", "film": "Rh2P", "fit": 1}, "method": "One abrupt interface between two stoichiometric slabs in vacuum, at 0 K, with the film strained to the substrate. Indices are on the axes of each space group's standard setting. Each crystal was relaxed beforehand in r²SCAN+rVV10 in VASP. The learned potential PET-MAD ranked its faces and endings, and with D3 chose the arrangement, and but for magnetic metals and some other magnets set the film's thinning and inner displacements and each slab's far face, which DFT holds as they are. r²SCAN+rVV10 in our DFT code (PAW, 480 eV, dipole correction) relaxed up to 6 Å on each side of the interface, and the same atoms of each slab alone, for up to three pairs of endings. The values are those of the pair with the highest work of separation less the cost of its two cuts, which is the potential's less what the bare slabs gain in DFT.", "check_against_measurements": {"summary": "The works were compared with published values for 30 pairs. The 6 pairs of solid elements, whose values rest on estimated surface energies, were 0.27 J/m² off (root mean square), but the 24 of a metal on a carbide, nitride or boride, mostly measured as liquid drops and then raised by 28% (the median by which the solid metals' calculated surface energies exceed their liquids' measured surface tensions), were 1.3 J/m² too high on average, and their differences hardly beat predicting none (1.15 against 1.26 J/m²). The work functions of 41 faces, nearly all of elements, were 0.31 eV off, and 0.11 eV too low on average. Works between other compounds, and the distance, are unchecked. About a fifth of the library was added after this comparison: most of its magnets, ordered alloys and semimetals, every crystal of over 24 atoms, and those with Pr, Nd or a noble gas.", "properties": {"work of separation": {"bar": "missed, with an error in a change of 1.18 J/m², against a bar of 0.45 and 1.44 for predicting no change", "least_change_taken_as_resolved": "1.45 J/m²"}, "contact potential": {"bar": "missed, with an error in a change of 0.41 eV, against a bar of 0.30 and 0.82 for predicting no change", "least_change_taken_as_resolved": "0.45 eV"}}}, "warnings": ["Nothing tests how far the two crystals would react in time, or whether this interface could be grown. Other faces, endings or oxygen contents can give very different values."], "substrate": {"formula": "Mo3B2", "space_group": "P4/mbm", "lattice_lengths_A": [6.01, 6.01, 3.142], "face": "(100)", "cells_in_the_ending": 1, "outer_planes_before_relaxing": "Mo, B at 0.4 Å, Mo at 1.0 Å, B at 1.7 Å", "on_the_relaxed_bare_face": "each element's outermost atom lies at a depth of 0.0 Å for Mo and 0.3 Å for B", "bare_work_function_eV": 4.53}, "film": {"formula": "Rh2P", "space_group": "Fm-3m", "lattice_lengths_A": [5.498, 5.498, 5.498], "face": "(100)", "cells_in_the_ending": 1, "outer_planes_before_relaxing": "Rh₂, P at 1.4 Å, Rh₂ at 2.7 Å", "on_the_relaxed_bare_face": "each element's outermost atom lies at a depth of 0.0 Å for Rh and 1.3 Å for P", "note": "The lattice lengths are the unstrained crystal's, and the bare levels the strained film's.", "bare_work_function_eV": 4.63}, "fit": "5 cells of Rh₂P(100) on 4 of Mo₃B₂(100), with [031] along [01-2], in 75.5 Å² and 155 atoms; the film is strained by +2.2% and −2.2% in the plane and +0.2% along its normal", "values": {"work_of_separation_J_per_m2": 5.22, "shortest_distance_across_A": 2.09, "contact_potential_eV": 0.1}, "standard_errors": {"work_of_separation_J_per_m2": 0.01, "contact_potential_eV": 0.36, "shortest_distance_across_A": 0.01}, "definitions": {"work_of_separation_J_per_m2": "The energy to part the interface into two relaxed slabs, with the film still strained.", "shortest_distance_across_A": "The shortest distance between an atom of the substrate and one of the film.", "contact_potential_eV": "The film's work function less the substrate's, on the bare faces that join.", "standard_errors": "Rough allowances for tied endings, a field in a slab, charge in r²SCAN's bands or a semimetal's gap on the k-mesh. They aren't statistical, and leave out the method's own error."}, "search": ["the learned potential PET-MAD, with D3's dispersion, relaxed 48 placings of 6 pairs of endings, and has a work of separation of 5.42 J/m² for this one", "Mo₃B₂ ends, before relaxing and in one cell of its face, in Mo, B at 0.4 Å, Mo at 1.0 Å, B at 1.7 Å", "Rh₂P ends, before relaxing and in one cell of its face, in Rh₂, P at 1.4 Å, Rh₂ at 2.7 Å"], "other_endings": ["in the same DFT with Mo₃B₂ ending in B, Mo at 0.4 Å, Mo at 1.3 Å, B at 1.7 Å, which ranks 0.24 J/m² behind: contact potential −0.03 eV and work of separation 5.24 J/m², with a bare work function of 4.67 eV for Mo₃B₂ and Rh–B nearest across (its joined cell's furthest atom, of Rh, moved 0.34 Å)", "in the same DFT with Mo₃B₂ ending in Mo, B at 0.7 Å, Mo at 1.0 Å, Mo at 2.0 Å, which ranks 0.25 J/m² behind: contact potential +0.81 eV and work of separation 5.23 J/m², with a bare work function of 3.82 eV for Mo₃B₂ and Rh–B nearest across (its joined cell's furthest atom, of Rh, moved 1.45 Å; less sure, for a rearranged joined cell and the start of a reaction or of mixing)", "another pair of endings ties with the first, in this ranking or in the potential's alone, so its values could have come first"], "bonding": "shortest distance across 2.09 Å (Rh–B, the film's atom first); contacts within 1.17 times their covalent radii and 0.7 Å of both atoms' shortest: Rh–B 10.6 per nm² at 2.09–2.58 Å, Rh–Mo 31.8 per nm² at 2.55–3.32 Å", "structure": {"cell_A": [[6.284, 6.01, 0.0], [-6.284, 6.01, 0.0], [0.0, 0.0, 38.4]], "symbols": "Mo B Mo B Mo Mo B Mo B Mo Mo B Mo B Mo Mo B Mo B Mo Mo B Mo B Mo Mo B Mo B Mo Mo B Mo B Mo Mo B Mo B Mo Mo B Mo B Mo Mo B Mo B Mo Mo B Mo B Mo Mo B Mo B Mo Mo B Mo B Mo Mo B Mo B Mo Mo B Mo B Mo Mo B Mo B Mo P Rh Rh P Rh Rh P Rh Rh P Rh Rh P Rh Rh P Rh Rh P Rh Rh P Rh Rh P Rh Rh P Rh Rh P Rh Rh P Rh Rh P Rh Rh P Rh Rh P Rh Rh P Rh Rh P Rh Rh P Rh Rh P Rh Rh P Rh Rh P Rh Rh P Rh Rh P Rh Rh P Rh Rh P Rh Rh", "substrate_atoms": 80, "positions_from_the_learned_potential_A": [[-1.57, 6.93, 6.87], [3.14, 5.4, 7.21], [3.14, 3.01, 7.62], [-3.14, 6.7, 8.44], [4.71, 4.94, 8.8], [-1.57, 8.0, 9.62], [3.14, 3.67, 10.03], [-3.14, 6.01, 10.74], [-3.14, 8.34, 11.36], [-1.57, 10.05, 11.75], [-1.57, 7.05, 12.66], [3.15, 5.33, 13.05], [-3.14, 9.01, 13.69], [-3.13, 6.67, 14.39], [4.72, 5.0, 14.78], [-1.57, 7.97, 15.61], [3.13, 3.69, 15.98], [-3.15, 6.03, 16.77], [-3.19, 8.39, 17.34], [-1.62, 10.04, 17.62], [-4.71, 6.93, 6.87], [-0.0, 5.4, 7.21], [0.0, 3.01, 7.62], [0.0, 0.69, 8.44], [1.57, 4.94, 8.8], [1.57, 1.99, 9.62], [-0.0, 3.67, 10.03], [0.0, 12.02, 10.74], [0.0, 2.33, 11.36], [1.57, 4.04, 11.75], [-4.71, 7.05, 12.66], [-0.0, 5.33, 13.04], [0.0, 3.0, 13.68], [0.0, 0.66, 14.39], [1.57, 4.98, 14.72], [1.58, 1.92, 15.65], [0.03, 3.67, 15.94], [0.01, 0.03, 16.83], [0.0, 2.34, 17.28], [1.56, 4.0, 17.56], [1.57, 6.93, 6.87], [-0.0, 11.41, 7.21], [0.0, 9.02, 7.62], [0.0, 6.7, 8.44], [-4.71, 4.94, 8.8], [1.57, 8.0, 9.62], [-0.0, 9.68, 10.03], [0.0, 6.01, 10.74], [0.0, 8.34, 11.36], [1.57, 10.05, 11.75], [1.57, 7.05, 12.66], [-0.01, 11.34, 13.05], [-0.01, 9.02, 13.69], [-0.0, 6.68, 14.4], [-4.72, 4.98, 14.74], [1.57, 7.96, 15.64], [-0.03, 9.71, 16.0], [0.06, 6.04, 16.84], [-0.0, 8.41, 17.28], [1.54, 10.08, 17.58], [4.71, 6.93, 6.87], [-3.14, 5.4, 7.21], [-3.14, 3.01, 7.62], [3.14, 6.7, 8.44], [-1.57, 4.94, 8.8], [-1.57, 1.99, 9.62], [-3.14, 3.67, 10.03], [3.14, 6.01, 10.74], [3.14, 8.34, 11.36], [-1.57, 4.04, 11.75], [4.71, 7.05, 12.65], [-3.14, 5.33, 13.05], [3.14, 9.01, 13.69], [3.14, 6.68, 14.38], [-1.55, 4.99, 14.77], [-1.57, 1.94, 15.59], [-3.14, 3.7, 15.97], [3.09, 6.02, 16.75], [3.13, 8.42, 17.28], [-1.5, 3.97, 17.51], [-1.1, 9.23, 31.53], [-0.47, 11.03, 30.3], [0.79, 8.63, 30.34], [3.93, 5.62, 28.94], [3.3, 3.82, 27.57], [-0.47, 11.03, 27.58], [-1.09, 9.23, 26.21], [-0.47, 11.03, 24.83], [3.3, 3.82, 24.84], [3.94, 5.64, 23.45], [3.3, 3.83, 22.13], [-1.73, 7.45, 21.96], [-1.12, 9.28, 20.62], [-0.12, 11.04, 19.45], [3.02, 3.12, 19.58], [2.68, 8.03, 31.53], [-2.98, 3.82, 30.3], [4.56, 7.43, 30.34], [1.42, 10.43, 28.94], [0.79, 8.62, 27.57], [-2.98, 3.82, 27.58], [2.68, 8.02, 26.21], [-2.98, 3.82, 24.83], [0.79, 8.62, 24.84], [1.41, 10.42, 23.48], [0.78, 8.61, 22.1], [2.02, 6.18, 22.11], [2.62, 7.91, 20.75], [-3.03, 3.69, 19.5], [0.7, 8.39, 19.4], [-2.35, 5.62, 31.53], [-1.72, 7.42, 30.3], [-0.47, 5.02, 30.34], [-3.61, 8.03, 28.94], [-4.24, 6.22, 27.57], [-1.72, 7.42, 27.58], [-2.35, 5.62, 26.21], [-1.72, 7.42, 24.83], [-4.24, 6.22, 24.84], [-3.58, 8.03, 23.47], [-4.23, 6.22, 22.11], [-3.0, 3.8, 22.16], [-2.4, 5.6, 20.74], [-1.61, 7.42, 18.37], [-4.01, 6.37, 19.31], [1.42, 4.42, 31.53], [2.05, 6.22, 30.3], [3.3, 3.82, 30.34], [0.16, 6.82, 28.94], [-0.47, 5.02, 27.57], [2.05, 6.22, 27.58], [1.42, 4.42, 26.21], [2.05, 6.22, 24.83], [-0.47, 5.02, 24.84], [0.14, 6.83, 23.45], [-0.49, 5.01, 22.13], [0.81, 2.62, 22.13], [1.36, 4.4, 20.69], [2.18, 6.05, 19.3], [-0.48, 5.27, 19.46], [0.16, 0.81, 31.53], [0.79, 2.62, 30.3], [-4.24, 6.22, 30.34], [-1.1, 3.22, 28.94], [4.56, 7.42, 27.57], [0.79, 2.61, 27.58], [0.16, 0.81, 26.21], [0.79, 2.61, 24.83], [4.56, 7.42, 24.84], [-1.1, 3.2, 23.46], [4.57, 7.42, 21.96], [-0.47, 11.01, 22.13], [0.26, 0.79, 20.79], [0.31, 2.63, 19.44], [4.49, 7.31, 18.49]], "relaxed_positions_A": [[-1.57, 6.93, 6.87], [3.14, 5.4, 7.21], [3.14, 3.01, 7.62], [-3.14, 6.7, 8.44], [4.71, 4.94, 8.8], [-1.57, 8.0, 9.62], [3.14, 3.67, 10.03], [-3.14, 6.01, 10.74], [-3.14, 8.34, 11.36], [-1.57, 10.05, 11.75], [-1.57, 7.06, 12.63], [3.15, 5.33, 13.05], [-3.13, 9.01, 13.7], [-3.13, 6.67, 14.38], [4.71, 5.0, 14.79], [-1.57, 7.91, 15.59], [3.14, 3.68, 15.98], [-3.17, 6.05, 16.83], [-3.2, 8.41, 17.34], [-1.61, 10.05, 17.59], [-4.71, 6.93, 6.87], [-0.0, 5.4, 7.21], [0.0, 3.01, 7.62], [0.0, 0.69, 8.44], [1.57, 4.94, 8.8], [1.57, 1.99, 9.62], [-0.0, 3.67, 10.03], [0.0, 12.02, 10.74], [0.0, 2.33, 11.36], [1.57, 4.04, 11.75], [-4.72, 7.06, 12.66], [-0.0, 5.33, 13.05], [0.0, 2.99, 13.7], [-0.0, 0.66, 14.39], [1.57, 4.95, 14.74], [1.58, 1.87, 15.64], [0.01, 3.67, 15.94], [0.02, 0.05, 16.86], [-0.01, 2.35, 17.29], [1.56, 3.99, 17.55], [1.57, 6.93, 6.87], [-0.0, 11.41, 7.21], [0.0, 9.02, 7.62], [0.0, 6.7, 8.44], [-4.71, 4.94, 8.8], [1.57, 8.0, 9.62], [-0.0, 9.68, 10.03], [0.0, 6.01, 10.74], [0.0, 8.34, 11.36], [1.57, 10.05, 11.75], [1.56, 7.06, 12.65], [-0.0, 11.34, 13.05], [-0.0, 9.01, 13.71], [-0.0, 6.67, 14.39], [-4.72, 4.97, 14.75], [1.57, 7.92, 15.64], [-0.02, 9.72, 16.0], [0.08, 6.05, 16.89], [0.01, 8.42, 17.29], [1.54, 10.06, 17.59], [4.71, 6.93, 6.87], [-3.14, 5.4, 7.21], [-3.14, 3.01, 7.62], [3.14, 6.7, 8.44], [-1.57, 4.94, 8.8], [-1.57, 1.99, 9.62], [-3.14, 3.67, 10.03], [3.14, 6.01, 10.74], [3.14, 8.34, 11.36], [-1.57, 4.04, 11.75], [4.71, 7.05, 12.63], [-3.13, 5.33, 13.05], [3.15, 9.01, 13.7], [3.14, 6.67, 14.38], [-1.56, 5.0, 14.78], [-1.58, 1.9, 15.58], [-3.15, 3.71, 15.97], [3.08, 6.03, 16.8], [3.11, 8.43, 17.29], [-1.51, 3.98, 17.51], [-1.1, 9.22, 31.57], [-0.47, 11.02, 30.34], [0.78, 8.62, 30.38], [3.92, 5.62, 28.97], [3.3, 3.81, 27.6], [-0.47, 11.02, 27.61], [-1.1, 9.22, 26.25], [-0.47, 11.02, 24.86], [3.3, 3.81, 24.88], [3.93, 5.63, 23.5], [3.29, 3.82, 22.16], [-1.74, 7.44, 21.98], [-1.1, 9.27, 20.69], [-0.15, 11.01, 19.47], [3.07, 3.17, 19.61], [2.67, 8.02, 31.57], [-2.99, 3.81, 30.34], [4.55, 7.42, 30.38], [1.41, 10.42, 28.97], [0.78, 8.62, 27.6], [-2.99, 3.81, 27.61], [2.67, 8.02, 26.25], [-2.99, 3.81, 24.86], [0.78, 8.62, 24.88], [1.41, 10.41, 23.52], [0.77, 8.61, 22.13], [2.02, 6.18, 22.12], [2.62, 7.93, 20.79], [-3.05, 3.71, 19.52], [0.7, 8.35, 19.44], [-2.36, 5.62, 31.57], [-1.73, 7.42, 30.34], [-0.47, 5.01, 30.38], [-3.62, 8.02, 28.97], [-4.24, 6.21, 27.6], [-1.73, 7.42, 27.61], [-2.36, 5.61, 26.25], [-1.73, 7.42, 24.86], [-4.24, 6.21, 24.88], [-3.59, 8.02, 23.5], [-4.24, 6.21, 22.13], [-3.0, 3.79, 22.18], [-2.42, 5.59, 20.77], [-1.63, 7.44, 18.36], [-4.05, 6.39, 19.32], [1.41, 4.41, 31.57], [2.04, 6.22, 30.34], [3.3, 3.81, 30.38], [0.15, 6.82, 28.97], [-0.47, 5.01, 27.6], [2.04, 6.21, 27.61], [1.41, 4.41, 26.25], [2.04, 6.21, 24.86], [-0.47, 5.01, 24.88], [0.14, 6.82, 23.49], [-0.5, 5.01, 22.16], [0.8, 2.62, 22.15], [1.35, 4.4, 20.71], [2.17, 6.07, 19.28], [-0.49, 5.28, 19.49], [0.15, 0.81, 31.57], [0.78, 2.61, 30.34], [-4.24, 6.22, 30.38], [-1.1, 3.21, 28.97], [4.55, 7.42, 27.6], [0.78, 2.61, 27.61], [0.16, 0.8, 26.25], [0.78, 2.61, 24.86], [4.55, 7.42, 24.88], [-1.1, 3.19, 23.5], [4.56, 7.41, 21.99], [-0.48, 11.0, 22.16], [0.23, 0.78, 20.82], [0.33, 2.62, 19.46], [4.48, 7.37, 18.47]], "largest_force_eV_per_A": 0.058}, "run_times": ["structure search with the learned potential PET-MAD and D3 (155 atoms): 364 s on 16 vCPUs (AMD EPYC).", "r²SCAN+rVV10 relaxation of a slab in our DFT code, 7 runs (75 to 155 atoms): 39 to 334 s each on 16 vCPUs (AMD EPYC, Intel Xeon).", "r²SCAN+rVV10 single point of a slab in our DFT code, 7 runs (75 to 155 atoms): 26 to 270 s each on 16 vCPUs (AMD EPYC, Intel Xeon)."]}